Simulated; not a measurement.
{"formula": "TlIn2AcI6", "space_group": "R3", "property": "Bader charges", "method": {"name": "r²SCAN+rVV10, with Bader's analysis of the density", "program": "our DFT code", "known_error": "In our tests on over 100 crystals, our DFT code's and VASP's mean charges of an element differed by 0.01 e in the median, and by about 0.3 e at most, in perchlorates, where our DFT code's match a calculation with all the electrons."}, "notes": ["A Bader charge is not an oxidation state: in a salt it's usually smaller, and in an alloy it also counts how the atoms share the space.", "Our own script averages the atoms' charges, and gives any maximum of the density on a bond between two like atoms of a non-metal or metalloid to those atoms.", "The values leave out spin–orbit coupling.", "The remaining notes are on the crystal's structure and ground state.", "Without spin–orbit coupling, the gap in r²SCAN+rVV10 of a halide of Tl or Pb is typically about 10% too narrow.", "With spin–orbit coupling a gap in r²SCAN+rVV10 is usually too narrow, so it needn't be nearer the real one than the gap without."], "caution": "The crystal's structure or ground state is in some doubt; see the notes after the results.", "values": {"mean_charges_e": {"Tl": 0.63, "In": 0.65, "Ac": 2.04, "I": -0.66}, "mean_basin_volumes_Å3": {"Tl": 34.0, "In": 33.4, "Ac": 27.5, "I": 54.1}}, "structure": {"cell": {"a": 8.772, "c": 21.362}, "sites": [["Tl", "3a", 0, 0, 0], ["In", "3a", 0, 0, 0.2086], ["In", "3a", 0, 0, 0.7247], ["Ac", "3a", 0, 0, 0.5161], ["I", "9b", 0.0104, 0.3865, 0.773], ["I", "9b", 0.0557, 0.6823, 0.2818]], "relaxed_in": "r²SCAN+rVV10", "starting_structure": "a calculated one from the Alexandria database"}, "ground_state": {"method": "r²SCAN+rVV10", "program": "our DFT code", "energy_above_hull_meV_per_atom": 91, "magnetic_order": "none"}, "notes_on_the_results": {"notes": ["The basins leave out 5% of the cell, where the density is under 0.001 electrons per bohr³.", "The remaining notes are on the crystal's structure and ground state.", "The crystal's relaxation moved far from the starting structure."]}, "run_times": {"this_property": ["Our DFT code, r²SCAN+rVV10 single point with Bader charges (10 atoms, 98 k-points): 1.8 min on 4 vCPUs (Intel Xeon)."]}}